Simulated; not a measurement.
{"formula": "BaFe2Si2", "space_group": "I4/mmm", "property": "magnetic ground state among collinear orders", "method": {"name": "r²SCAN", "program": "dft", "known_error": "On metals of V to Ni other than oxides and halides in our tests, it told rightly whether a magnet has a net moment or is an antiferromagnet in 82 of 96, made strong magnets' net moments 14% too large on average, and gave moments to 13 of 22 that have no magnetic order. Its competing phases and elements may have used any of our builds. Put on one zero, their energies agreed within 0.13 meV per atom in nine of ten, but about one magnetic run in fifty ended in another state."}, "notes": ["The moments are spins alone, and a site's is that within a sphere whose radius is about 0.4 of its atom's shortest bond.", "r²SCAN puts the magnetic metals Cr, Fe and Co too low in energy beside many of their compounds, so one that has been made can seem unstable, most of all where that element is among its competing phases.", "Plain r²SCAN's moments in the antiferromagnetic metals that we tested were about right where the measured ones are large, but 1 to 2 μB too high where those are about 2 μB or less. Plain r²SCAN also gives moments, small or large, to many metals that have no magnetic order."], "caution": "Some of these results are doubtful; see the notes after them.", "values": {"magnetic_order": "antiferromagnetic", "kind_of_order_is_decided_in_this_method": true, "net_moment_μB_per_formula_unit": 0.0, "site_moments_μB": {"Fe": [2.19, -2.19]}, "list_of_orders": [{"order": "spins opposed in all of the Fe–Fe pairs at 3.00 Å and all at 5.75 Å", "energy_meV_per_magnetic_atom": -60}, {"order": "the ground state's order (spins opposed in all of the Fe–Fe pairs at 3.00 Å and half at 5.75 Å)", "energy_meV_per_magnetic_atom": -53}, {"order": "spins opposed in all of the Fe–Fe pairs at 3.00 Å and none at 5.75 Å", "energy_meV_per_magnetic_atom": -43}, {"order": "spins opposed in none of the Fe–Fe pairs at 3.00 Å and all at 5.75 Å", "energy_meV_per_magnetic_atom": -18.8}, {"order": "parallel spins", "energy_meV_per_magnetic_atom": 0}]}, "structure": {"cell": {"a": 4.184, "c": 11.596}, "sites": [["Ba", "2a", 0, 0, 0], ["Fe", "4d", 0, 0.5, 0.25], ["Si", "4e", 0, 0, 0.3341]], "relaxed_in": "r²SCAN", "starting_structure": "a calculated one from the Alexandria database"}, "ground_state": {"method": "r²SCAN", "program": "dft", "energy_above_hull_meV_per_atom": 139}, "notes_on_the_results": {"notes": ["By their coarse meshes of k-points, the list's energies can be several meV off.", "Spins are opposed in all of the Fe–Fe pairs at 2.96 Å and in none at 4.18 Å.", "This is the lowest state found from 15 collinear starts. The list's distances and energies, per Fe, are from rougher runs with fewer k-points, on the structure relaxed from parallel spins. With the two compared states relaxed and with the full k-points, this state lies 70 meV per Fe below parallel spins. The order that is lowest in the list ends 1.6 meV per Fe above this one. The list leaves out further states, from +3.8 up.", "In its magnetic order, a distortion shifts atoms by up to 0.02 Å, which is averaged out in the structure that is given."]}}